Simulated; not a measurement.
{"formula": "Ca5Pd2Sb", "space_group": "I4/mcm", "property": "orbital make-up of the electronic states", "method": {"name": "r²SCAN, with Löwdin's projections of the states", "program": "our DFT code", "known_error": "In our tests on 61 crystals, our DFT code and VASP agreed within 0.05 eV on a centre and 1 point on a share nine times in ten, but another choice of orbitals often changes a share by 10 to 60% of itself, and typically moves a centre by 0.1 eV, or by 0.3 for an early metal's d and 0.7 for a metal's p."}, "notes": ["Our DFT code projects the states on free atoms' orbitals, made orthogonal by Löwdin's method, and our own script averages over energy, so counts and shares are approximate.", "A shell's centre is the mean energy of the middle 80% of its filled states, over all its element's atoms, and its marks are the means around their 10% and 90% points. Its count includes its share of the bonds, so a formally empty shell has one too.", "Energies are from the Fermi level, and states are counted down to −12 eV, or −17 for Sb 5s and Sb 5p. A shell may have gaps between its marks, so its centre is a mean and needn't be a level. Weight in a distant band can pull a mark far out, and the centre too.", "Densities of states are of both spins, and are converged to about 5%, except beside narrow peaks and in dips. Those at the Fermi level are averaged over about 0.1 eV, so beside a steep edge they take in its tail.", "The empty d shell of Ca is projected on for the shares, and not for the counts.", "The d shell of Ca is wide enough to take in part of the neighbours' states, so its weight at the Fermi level can be too high.", "These states are calculated without spin–orbit coupling, which would split Sb 5p."], "caution": "Some of these results are doubtful; see the notes after them.", "values": {"filled_shells": {"Pd 4d": {"electrons_per_atom": 9.7, "centre_eV": -2.96, "lower_mark_eV": -3.6, "upper_mark_eV": -2.3}, "Sb 5s": {"electrons_per_atom": 1.8, "centre_eV": -9.48, "lower_mark_eV": -9.6, "upper_mark_eV": -7.1}, "Sb 5p": {"electrons_per_atom": 4.9, "centre_eV": -2.64, "lower_mark_eV": -3.6, "upper_mark_eV": -1.4}}, "states_at_the_fermi_level_per_eV_per_atom": 0.46, "mean_states_per_eV_per_atom_in_ranges_from_the_fermi_level": {"−1.5 to 0 eV": 0.35, "−0.3 to 0 eV": 0.6, "0 to 0.3 eV": 0.44, "0 to 1.5 eV": 0.73}, "shares_at_the_fermi_level_percent": {"Ca 3d": 46, "Sb 5p": 9, "Pd 4d": 5, "the rest": 40}, "states_at_the_fermi_level_per_eV_per_atom_of_its_element": {"Ca 3d": 0.34, "Pd 4d": 0.091, "Sb 5s": 0.012, "Sb 5p": 0.32}}, "structure": {"cell": {"a": 7.849, "c": 14.485}, "sites": [["Ca", "4c", 0, 0, 0], ["Ca", "16l", 0.1695, 0.6695, 0.137], ["Pd", "8h", 0.3765, 0.8765, 0], ["Sb", "4a", 0, 0, 0.25]], "relaxed_in": "r²SCAN", "starting_structure": "a calculated one, made by putting other elements into a structure from the Materials Project or the Crystallography Open Database and relaxing it with the learned potential PET-OMat"}, "ground_state": {"method": "r²SCAN", "program": "our DFT code", "energy_above_hull_meV_per_atom": 24, "magnetic_order": "none"}, "notes_on_the_results": {"notes": ["Within 1.5 eV of the Fermi level the density of states, per eV and atom and averaged over about 0.1 eV, is highest (0.96) at +1.10 eV. Within 1.5 eV of the Fermi level it is lowest (0.035) at −1.00 eV.", "The rest of the states lies in shells that aren't named, such as most elements' outer s, or in no orbital, as between the atoms. At the Fermi level it is so large that the named shells are a poor description. Most metals' empty p shells aren't projected on, so their neighbours' counts and shares take in part of that weight."]}, "run_times": {"this_property": ["Our DFT code, r²SCAN single point with density of states, 2 runs (16 atoms, 5×5×5 k-mesh, 10×10×10 k-mesh for the density of states): 41 to 46 s each on 16 vCPUs (AMD EPYC).", "Of these, the runs added for the analysis of the shells (methods run: r²SCAN) used 11 vCPU-minutes.", "Of these, the runs added for the analysis of the Fermi level (methods run: r²SCAN) used 12 vCPU-minutes.", "A calculation may also rest on runs that weren't added for it."]}}